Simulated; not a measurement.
{"fragment": "Mo(NH)(CO)4", "formula": "MoC4HNO4", "face": "β-Mo₂N(001)", "about": "Part of a network of reactions for the thermal atomic layer deposition of Mo2N on itself. The slab was cut from the crystal at rev-vdW-DF2's lattice (a = 4.244, c = 7.987 Å), and is 10.3 Å thick, with its lowest 67% of atoms held and Mo and N outermost. In rev-vdW-DF2 it had the lowest surface energy of 12 endings with the film's own formula, of 8 low-index faces that aren't polar, each in its smallest cell. In rev-vdW-DF2's tests of this slab with Cl, CO and an adatom, a finer k-mesh than the energies' moved an energy of adsorption by up to 0.03 eV (1.3%), a wider cell (where the site was the same) by 0.01 eV (0.4%), and more held layers by 0.01 eV (0.6%), where the percentages are of those energies' mean size. In rev-vdW-DF2 3.5% of the bulk crystal's phonon modes are imaginary, down to 125i cm⁻¹, so it may distort, though this slab didn't. By that functional's static energies this ending would take up more N wherever the film is stable, so a lone fragment here binds to a face that would probably be partly covered. Vibrations are taken on a rigid slab, so by the reduced mass the stretch of a bond to one of its N, other than H's, can be a quarter or more too low. The film is taken to be this form of the crystal, though it may grow in another, or be amorphous.", "method": "Plane-wave PAW DFT. rev-vdW-DF2 made the structures and vibrations, from starts that learned potentials proposed, and r²SCAN+rVV10, optB88-vdW and RPBE are single points on those structures. optB88-vdW is close kin to rev-vdW-DF2, so their agreement shows little, and RPBE has no dispersion, so it binds large fragments too weakly. A star marks what is adsorbed. Each fragment is alone in its cell on a clean face, where a film that grows is crowded and rough. Energies are electronic, with no zero-point energy unless they say so. The slab is Mo108N54, with its lowest 108 atoms held, in a cell of 1.62 nm² by 27.5 Å, with a dipole correction. Its k-mesh is 2×2 shifted for structures and 2×2 shifted for energies, which are extrapolated from a Gaussian smearing of 0.2 eV. Each energy had a search for lower electronic states. rev-vdW-DF2's also tested for a magnet, and the other methods have spin only where it found one. Free molecules and solids were relaxed in rev-vdW-DF2 too, in cells and meshes of their own, and each method has one cutoff for them and the slab. Atoms count as bonded within 1.22 times the sum of their covalent radii plus 0.1 Å, and hollows of different stacking aren't told apart. Wavenumbers are with the slab held still, so by the reduced mass the stretch of a bond to one of its atoms is too low, by up to about half where that atom is much the lighter.", "search": "The learned potential PET-MAD relaxed 112 starts, which were made by docking it at random sites. It then tried 96 changes to the lowest. Another learned potential relaxed 144 more starts. DFT relaxed 4 of the proposed structures.", "known_errors": ["Against 9 binding energies of H, O and small molecules on Ru, Rh and Ir, derived from measurements, the mean absolute error was 0.33 eV (29% of the mean size) in rev-vdW-DF2, 0.49 (43%) in r²SCAN+rVV10, 0.33 (29%) in optB88-vdW and 0.29 (25%) in RPBE. In rev-vdW-DF2, all of them were too strong. RPBE's error is mostly that of NH₃ and two alkanes, which it binds too weakly or not at all. In rev-vdW-DF2, 7 differences between them of over 0.2 eV (0.61 on average) were 25% off, and 100% had the right sign. So rev-vdW-DF2 missed our pass mark (0.2 eV and 25%, with differences under 50% off and 85% right in sign). Trends between faces are barely tested. No measured case had a halogen, a precursor or a large ligand, or was on Mo or a compound.", "In all 26 whole reactions that were checked against tabulated enthalpies (of metal halides, carbonyls and RuO₄), all four methods put the way from the gaseous precursor to the film too far uphill, by a mean 1.6 to 1.9 eV a molecule (47% to 57% of the mean size). Their spread doesn't show this error, and how it's shared among the steps is unknown.", "A random 75 early fragments were searched again, about three times as hard and from another seed. In rev-vdW-DF2 that found a state over 0.1 eV lower (3% of a mean formation energy) in 6 of them, by at most 0.8 eV. The larger ones among them had had about 50 to 65 starts on PET-MAD, where later ones have 112."], "first_starts_that_became_something_else_on_PET-MAD": {"Mo(NH)(CO)3* + CO*": 35, "Mo(NH)(CO)2* + 2 CO*": 15, "Mo(CO)4* + NH*": 2, "Mo(OCCO)(NH)(CO)2*": 1, "others": 3}, "formation_energy_eV": {"reaction": "Mo(solid) + 4 CH4(g) + 4 H2O(g) + NH3(g) → Mo(NH)(CO)4* + 13 H2(g)", "rev-vdW-DF2": 4.1, "r²SCAN+rVV10": 4.84, "optB88-vdW": 3.72, "RPBE": 6.78, "range": "3.06 eV, 63% of their mean size (1.12 eV without RPBE)", "signs": "agree"}, "in_rev-vdW-DF2": {"bonded": "Mo to 4 Mo and 1 N; C to 3 Mo (×2); O to 2 Mo (×2); N to 2 Mo", "bonds_to_the_slab_Å": {"Mo1–N(s)": [2.2], "Mo1–Mo(s)": [2.71, 2.84, 3.06, 3.31], "C2–Mo(s)": [2.15, 2.29, 2.66], "O3–Mo(s)": [2.18, 2.38], "C8–Mo(s)": [2.12, 2.12, 2.69], "O9–Mo(s)": [2.17, 2.36], "N10–Mo(s)": [2.09, 2.21]}, "own_bonds_Å": {"Mo1–C2": 2.14, "C2–O3": 1.32, "Mo1–C4": 1.99, "C4–O5": 1.16, "Mo1–C6": 2.04, "C6–O7": 1.16, "Mo1–C8": 2.33, "C8–O9": 1.34, "Mo1–N10": 2.12}, "bader_charge_e": -2.47, "bader_charges_e": {"Mo1": 1.41, "C2": -0.05, "O3": -1.12, "C4": 0.78, "O5": -1.1, "C6": 0.8, "O7": -1.11, "C8": -0.12, "O9": -1.09, "N10": -1.22}, "work_function_eV": {"clean": 4.16, "with_it": 4.76}, "d_band_centre_of_the_bonded_atoms_when_clean_eV": -0.31, "largest_move_of_a_slab_atom_Å": 0.39, "wavenumbers_cm-1": "40 45 50 74 123 155 181 200 243 277 297 315 343 374 394 401 417 431 438 448 463 477 497 498 522 553 762 812 1055 1164 1924 1965 3359", "poses_and_their_eV_above_it_on_the_structures_mesh": [["Mo to 4 Mo and 1 N; C to 3 Mo (×2); O to 2 Mo (×2); N to 2 Mo", 0.0], ["Mo to 4 Mo and 1 N; C to 3 Mo; O to 2 Mo (×2); C to 2 Mo; N to 2 Mo", 0.57]], "structure_Å": "Mo1 0.00 0.00 1.75; C2 -1.47 1.36 1.01; O3 -2.40 2.23 1.37; C4 -0.73 0.61 3.49; O5 -1.21 1.00 4.48; C6 1.45 -0.76 2.97; O7 2.22 -1.13 3.74; C8 1.78 1.31 0.99; O9 2.69 2.22 1.36; N10 -1.01 -1.82 1.33; H11 -1.48 -2.41 2.02; Mo(s) 0.18 1.71 -0.34; Mo(s) 0.02 -2.57 -0.33; N(s) 0.16 -0.48 -0.39; Mo(s) -2.06 -0.54 -0.13; Mo(s) 2.33 -0.35 -0.21; Mo(s) -2.03 3.65 -0.24; Mo(s) -4.02 1.66 -0.28; Mo(s) 2.30 3.65 -0.22; Mo(s) 4.31 1.68 -0.27"}, "doubts": ["Some of these results are doubtful; see the notes after them."], "notes_on_the_results": {"doubts": ["In DFT 1 of its 4 starts didn't stay whole, and the lowest of those became Mo(NH)(CO)3* + CO*, so this minimum may be a high and short-lived one, whose energy is no guide to how strongly the face binds it."]}, "run_times": ["a search for a fragment's poses with the learned potential PET-MAD (173 atoms): 3,355 s on 16 vCPUs (AMD EPYC).", "relaxations with a learned potential, and not DFT (173 atoms): 51 s on one shared H100.", "rev-vdW-DF2 relaxation of a slab, 5 runs (162 to 173 atoms): 446 to 1,735 s each on 16 vCPUs (AMD EPYC, Intel Xeon).", "rev-vdW-DF2 single point on a slab, with a search for lower electronic states, 3 runs (162 to 173 atoms): 73 to 1,039 s each on 16 vCPUs (AMD EPYC, Intel Xeon).", "r²SCAN+rVV10 single point on a slab, with a search for lower electronic states, 2 runs (162 to 173 atoms): 229 to 622 s each on 16 vCPUs (AMD EPYC, Intel Xeon).", "optB88-vdW single point on a slab, with a search for lower electronic states, 2 runs (162 to 173 atoms): 88 to 97 s each on 16 vCPUs (AMD EPYC, Intel Xeon).", "RPBE single point on a slab, with a search for lower electronic states, 2 runs (162 to 173 atoms): 68 to 82 s each on 16 vCPUs (AMD EPYC).", "rev-vdW-DF2 force constants of an adsorbate by finite differences in the DFT code, 2 runs (173 atoms): 1,612 to 2,716 s each on 16 vCPUs (AMD EPYC, Intel Xeon)."]}